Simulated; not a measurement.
{"formula": "RhAuBi3", "space_group": "P2_1/c", "property": "Mössbauer parameters", "of": {"nucleus": "197Au"}, "method": {"name": "r²SCAN+rVV10", "program": "dft", "known_error": "Those of linear gold(I) were 11 to 38% too small, and those of square-planar gold(III) up to 1.9 mm/s off, most of all where the measured one is near zero."}, "notes": ["Spin–orbit coupling is left out, which can move the gradients at and beside Au and Bi. In our tests it moved some heavy elements' by next to nothing, and Bi's in Bi₂Se₃ by over half.", "The line was fitted to shifts from −1.47 to +2.45 mm/s, so one outside that range may be further off."], "structure": {"cell": {"a": 7.006, "b": 7.343, "c": 9.954, "beta": 92.86}, "sites": [["Rh", "4e", 0.0746, 0.2466, 0.4139], ["Au", "4e", 0.28, 0.748, 0.7479], ["Bi", "4e", 0.0747, 0.0959, 0.662], ["Bi", "4e", 0.2491, 0.5591, 0.495], ["Bi", "4e", 0.4076, 0.0793, 0.3668]], "relaxed_in": "r²SCAN+rVV10", "starting_structure": "a calculated one from the Alexandria database"}, "values": {"sites": {"Au": {"isomer_shift_mm_per_s": null, "quadrupole_splitting_mm_per_s": -0.95, "Vzz_1e21_V_per_m2": -8.81, "asymmetry": 0.29, "Vzz_axis": "towards a neighbouring Rh"}}}, "ground_state": {"method": "r²SCAN+rVV10", "program": "dft", "energy_above_hull_meV_per_atom": 62, "magnetic_order": "none"}, "notes_on_the_results": {"notes": ["The parameters are for atoms at rest. Velocities are for the γ ray of 77.3 keV. The splitting has the sign of eQVzz, for the ground level's tabulated quadrupole moment Q of +547 mb (Stone, IAEA, INDC(NDS)-0833, 2021).", "At Au the isomer shift comes out as +3.11 mm/s.", "By Löwdin's projections in the DFT code, Au's d orbitals hold 9.62 electrons, and dxy + dx²−y² − (dxz + dyz)/2 − dz² is −0.03, with z along the axis of Vzz. These counts move charge from anions to cations, so they compare only between sites with like neighbours, and to about 0.03 electron. A positive imbalance makes Vzz more positive, but uneven p orbitals, which aren't counted, often outweigh it.", "The isomer shift is against a source in Pt, from the density at the nucleus by a straight line that is fitted to the measured shifts of 12 sites. It misses those by nearly a fifth of their range, so the shift isn't given as a value."]}, "run_times": {"this_property": ["r²SCAN+rVV10 single point with electric field gradients (20 atoms, 378 k-points): 2.1 min on 16 vCPUs (Intel Xeon).", "r²SCAN+rVV10 single point with electric field gradients on a coarser k-mesh as a check (20 atoms, 200 k-points): 77 s on 16 vCPUs (Intel Xeon).", "r²SCAN+rVV10 single point (20 atoms, 200 k-points): 60 s on 16 vCPUs (Intel Xeon).", "Together these used 70 vCPU-minutes."]}}